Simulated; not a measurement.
{"formula": "I", "space_group": "Cmce", "property": "refractive index and optical absorption", "method": {"name": "r²SCAN+rVV10 by independent particles, moved to HSE06's gap, without excitons, local fields, phonons or spin–orbit coupling", "program": "dft", "known_error": "In our tests on three crystals of molecules or rare-gas atoms the refractive index was 6 to 9% too high, partly because their relaxed cells are denser than the measured ones."}, "notes": ["Local fields, which are strong in a molecule or a molecular ion, would lower the index most along its bonds, and can halve the birefringence. If p, d or f levels of I form a band edge, spin–orbit coupling mixes them, which can brighten a weak or forbidden transition, though not one that parity forbids, and can shrink the spread between polarisations.", "The onsets rest on HSE06's gap, which is too narrow in such crystals, and leave out excitons, which lower a real edge and so take back much of that error, or reverse it. In our two tests, that gap lay 0.3 and 0.4 eV above the measured edge of absorption.", "The remaining notes are on the crystal's structure and ground state.", "With spin–orbit coupling a gap in r²SCAN+rVV10 is usually too narrow, so it needn't be nearer the real one than the gap without."], "caution": "Some of these results are doubtful; see the notes after them.", "structure": {"cell": {"a": 7.337, "b": 4.545, "c": 9.757}, "sites": [["I", "8f", 0, 0.1622, 0.1207]], "relaxed_in": "r²SCAN+rVV10", "starting_structure": "a measured one from the Crystallography Open Database"}, "values": {"refractive_index_at_long_wavelengths": 3.14, "electronic_permittivity": 9.85, "refractive_index_at_589_nm": 5.34, "refractive_index_at_589_nm_by_polarisation": {"along a": 1.92, "along b": 5.36, "along c": 7.29}, "birefringence_at_long_wavelengths": 2.169, "birefringence_at_589_nm": 5.371, "abbe_number": null, "onset_of_direct_absorption_at_1_per_μm_eV": 2.11, "onset_above_band_gap_eV": 0.44, "onset_of_direct_absorption_at_10_per_μm_eV": 2.16, "direct_absorption_at_589_nm_per_μm": 0.8, "efficiency_of_an_ideal_solar_cell_0.5_μm_thick_by_direct_absorption_percent": 15.6}, "measured": ["Measured: refractive index 3.34 (at 1800 nm)."], "ground_state": {"method": "r²SCAN+rVV10", "program": "dft", "energy_above_hull_meV_per_atom": 0, "magnetic_order": "none"}, "notes_on_the_results": {"notes": ["Every transition is moved up by 0.63 eV, which makes the least direct gap 1.97 eV, as in HSE06. The band gap in HSE06 is 1.67 eV, and without phonons nothing is absorbed between the two.", "The transition across r²SCAN+rVV10's least direct gap, at Γ, is forbidden or nearly so: its Kane energy 2|p|²/m is under 0.01 eV. The first transition at that point whose mean Kane energy is 1 eV or more lies 1.36 eV higher.", "Some polarisation reaches 1 per μm at 2.09 eV, and at 2.21 eV all of them do, a spread of 0.12 eV. By axis, it is first reached at 2.21 eV along a, 2.09 eV along b and 2.13 eV along c.", "Up to 9 eV, the mean ε₂, smoothed by 0.1 eV, has peaks of 31 at 2.4 eV, 1.6 at 5.3 eV and 9.2 at 8.6 eV.", "Light of 589 nm lies above the direct gap, so the index there is the real part of a complex one, which we haven't tested and which can change fast with the wavelength. The mean index doesn't rise from 656 nm to 486, where it is 4.24 and 3.00, so it has no Abbe number.", "Sunlight (AM1.5G) offers 23.5 mA/cm² above the band gap of 1.67 eV, of which a film 500 nm thick on a mirror, with no reflection at its front, absorbs 12.6 by direct transitions. With only the radiative loss of a perfect absorber with that gap, a film's efficiency would be 15.6%. With so indirect a gap a real film also absorbs with a phonon's help, as silicon does, and could be far more efficient.", "Spin–orbit coupling, which is left out, narrows the least direct gap by 0.11 eV, and may move the onsets by as much.", "The remaining notes are on the crystal's structure and ground state.", "Learned potentials relaxed some other structures of this formula and put them higher, and DFT didn't calculate them, so one may still be lower.", "In our tests on crystals of molecules, so narrow a gap in r²SCAN+rVV10 was typically 25 to 40% narrower than HSE06's, which may itself be too narrow."]}, "run_times": {"this_property": ["HSE06 single point with band energies (4 atoms, 147 k-points, bands at 8 k-points): 23 s on 16 vCPUs (Intel Xeon).", "r²SCAN+rVV10 single point with independent-particle optics (4 atoms, 96 k-points, 24-point k-mesh for the optics, 62 bands, k·p interpolation between the k-points): 41 s on 4 vCPUs (AMD EPYC).", "r²SCAN+rVV10 single point with independent-particle optics (4 atoms, 96 k-points, 1 k-point for the optics, 8 empty bands): 15 s on 4 vCPUs (AMD EPYC).", "Together these used 9.9 vCPU-minutes."]}}